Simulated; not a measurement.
{"formula": "Y2O2Se", "space_group": "P-3m1", "property": "orbital make-up of the electronic states", "method": {"name": "r²SCAN, with Löwdin's projections of the states", "program": "our DFT code", "known_error": "In our tests on 61 crystals, our DFT code and VASP agreed within 0.05 eV on a centre and 1 point on a share nine times in ten, but another choice of orbitals often changes a share by 10 to 60% of itself, and typically moves a centre by 0.1 eV, or by 0.3 for an early metal's d and 0.7 for a metal's p."}, "notes": ["Our DFT code projects the states on free atoms' orbitals, made orthogonal by Löwdin's method, and our own script averages over energy, so counts and shares are approximate.", "A shell's centre is the mean energy of the middle 80% of its filled states, over all its element's atoms, and its marks are the means around their 10% and 90% points. Its count includes its share of the bonds, so a formally empty shell has one too.", "What a shell has below the lowest energy that is counted, as in the 2s bands of N, O and F, is left out, so its count can be short.", "Energies are from the valence-band top, and states are counted down to −12 eV. A shell may have gaps between its marks, so its centre is a mean and needn't be a level. Weight in a distant band can pull a mark far out, and the centre too.", "The shares of the highest filled and the lowest empty state are means over any states that are degenerate with them. Those within 0.3 eV can differ, since a flatter band nearby can outweigh that state.", "The rest of the states lies in shells that aren't named, such as most elements' outer s, or in no orbital, as between the atoms. Most metals' empty p shells aren't projected on, so their neighbours' counts and shares take in part of that weight.", "The d shell of Y is wide enough to take in part of the neighbours' states, so its weight in the filled states can be too high.", "These states are calculated without spin–orbit coupling, which would split Se 4p.", "The remaining notes are on the crystal's structure and ground state.", "The gap in r²SCAN is typically 20 to 30% too narrow, by our tests."], "caution": "The crystal's structure or ground state is in some doubt; see the notes after the results.", "structure": {"cell": {"a": 3.833, "c": 6.804}, "sites": [["Y", "2d", "1/3", "2/3", 0.2912], ["O", "2d", "1/3", "2/3", 0.6254], ["Se", "1a", 0, 0, 0]], "relaxed_in": "r²SCAN", "starting_structure": "a calculated one from the Materials Project"}, "values": {"filled_shells": {"Y 4d": {"electrons_per_atom": 1.4, "centre_eV": -3.43, "lower_mark_eV": -5.8, "upper_mark_eV": -1.5}, "O 2p": {"electrons_per_atom": 4.9, "centre_eV": -3.36, "lower_mark_eV": -4.4, "upper_mark_eV": -1.9}, "Se 4p": {"electrons_per_atom": 4.8, "centre_eV": -1.84, "lower_mark_eV": -3.7, "upper_mark_eV": -0.7}}, "shares_within_0.3_eV_of_the_valence_band_top_percent": {"Se 4p": 84, "Y 4d": 8, "O 2p": 7, "the rest": 1}, "shares_within_0.3_eV_of_the_conduction_band_bottom_percent": {"Y 4d": 86, "O 2p": 8, "Se 4p": 1, "the rest": 5}, "shares_of_the_highest_filled_state_percent": {"Se 4p": 87, "O 2p": 8, "Y 4d": 4, "the rest": 1}, "shares_of_the_lowest_empty_state_percent": {"Y 4d": 89, "O 2p": 6, "the rest": 4}}, "ground_state": {"method": "r²SCAN", "program": "our DFT code", "energy_above_hull_meV_per_atom": 0, "magnetic_order": "none"}, "notes_on_the_results": {"notes": ["The remaining notes are on the crystal's structure and ground state.", "Learned potentials relaxed some other structures of this formula and put them higher, and DFT didn't calculate them, so one may still be lower."]}, "run_times": {"this_property": ["Our DFT code, r²SCAN single point with density of states (5 atoms, 256 k-points, 2,312-point k-mesh for the density of states): 14 s on 4 vCPUs (AMD EPYC)."]}}